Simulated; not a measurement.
{"formula": "BaMg2FeH8", "space_group": "P-3m1", "property": "elastic stiffness", "method": {"name": "r²SCAN, from the stresses under strains of about 1% with the atoms relaxed, at 0 K", "program": "dft", "known_error": "In our tests of r²SCAN on semiconductors and insulators without moments, the bulk modulus was typically 6% from the measured one (167 crystals), and the shear modulus 4%, mostly too high (57)."}, "notes": ["The constants are the independent ones, in Voigt's notation, with x along a and y in the plane of a and b.", "The first three moduli are a polycrystal's, as Hill's means of Reuss's and Voigt's bounds, and they give the sound speeds and the Debye temperature. The hydrostatic bulk modulus is a single crystal's, in the limit of zero pressure. The minimum conductivity is Cahill's estimate of what vibrations alone would carry in the same solid fully disordered, at high temperature, and isn't the crystal's.", "An elastically stable crystal can still have unstable vibrations.", "The remaining notes are on the crystal's structure and ground state.", "The gap in r²SCAN is typically 20 to 30% too narrow, by our tests."], "structure": {"cell": {"a": 4.533, "c": 6.911}, "sites": [["Ba", "1a", 0, 0, 0], ["Mg", "2d", "1/3", "2/3", 0.389], ["Fe", "1b", 0, 0, 0.5], ["H", "2d", "1/3", "2/3", 0.1125], ["H", "6i", 0.1598, 0.8402, 0.6353]], "relaxed_in": "r²SCAN", "starting_structure": "a calculated one from the Materials Project"}, "values": {"bulk_modulus_GPa": 55.3, "shear_modulus_GPa": 42.9, "young_modulus_GPa": 102, "poisson_ratio": 0.19, "elastically_stable": true, "elastic_constants_GPa": {"C11": 125, "C12": 25.9, "C13": 24.1, "C33": 102, "C44": 37.7, "C14": -5.7}, "density_g_per_cm3": 3.37, "hydrostatic_bulk_modulus_GPa": 55.1, "bulk_modulus_bounds_GPa": [55.1, 55.6], "shear_modulus_bounds_GPa": [42.2, 43.5], "universal_anisotropy_index": 0.16, "bulk_over_shear_modulus": 1.29, "young_moduli_along_x_y_z_GPa": [115, 115, 94.8], "linear_compressibilities_along_x_y_z_per_TPa": [5.49, 5.49, 7.18], "longitudinal_sound_speed_km_per_s": 5.77, "transverse_sound_speed_km_per_s": 3.56, "mean_sound_speed_km_per_s": 3.93, "debye_temperature_K": 539, "minimum_lattice_thermal_conductivity_W_per_m_K": 1.5}, "ground_state": {"method": "r²SCAN", "program": "dft", "energy_above_hull_meV_per_atom": 0, "magnetic_order": "none"}, "run_times": {"this_property": ["r²SCAN relaxation in a fixed cell for the elastic constants, 4 runs (12 atoms, 240 k-points): from 11 s (3 steps) to 16 s (4 steps) on 16 vCPUs (AMD EPYC), summing to 52 s."]}}